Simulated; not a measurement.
{"series": "N replaced by 3 X (2.5 per nm², or 1/4 for each (1×1) cell of the unreconstructed face), on bare HfN(100)", "what_changes": "the halogen X", "about": "These values are gathered from the members' own records, and the series may have further members that aren't given here. A pair of members is compared in the methods that have both. The methods disagree on it if two put it in opposite orders, each by more than any stated margin, and it's otherwise too close to tell if one is within that margin. Signs are counted likewise. A percentage is null where the mean size is within the margin. Agreement between methods doesn't show that they're right.", "quantities": [{"quantity": "the mean energy of N(surface) + 3 HX(g) → 3 X(surface) + NH₃(g), in eV", "methods_and_checks": ["r²SCAN+rVV10, on the lowest structures that a search on learned potentials and DFT's relaxations found. A mean or a change counts from the starting surface. RPBE and rev-vdW-DF2 are single points on the r²SCAN+rVV10 structures and lattice, and of those only rev-vdW-DF2 has dispersion. The cell keeps the untreated lattice, so a modified layer can be strained. Energies have no zero-point, thermal or spin–orbit terms, and none is a barrier. These values haven't been checked against measurements."], "members": [{"member": "F", "note": "The added atoms lie on the surface, and break none of its back bonds. Its own record lists a doubt.", "r²SCAN+rVV10": -5.25, "RPBE": -4.21, "rev-vdW-DF2": -4.45}, {"member": "Cl", "note": "The added atoms lie on the surface, and break none of its back bonds. Its own record lists a doubt.", "r²SCAN+rVV10": -4.93, "RPBE": -3.44, "rev-vdW-DF2": -4.18}], "agreement": {"margin": 0.03, "all methods": {"on_each_member's_sign": {"agree": 2, "disagree": 0}, "on_each_pair's_order": {"agree": 1, "disagree": 0}}, "RPBE against r²SCAN+rVV10": {"on_each_member's_sign": {"agree": 2, "disagree": 0}, "on_each_pair's_order": {"agree": 1, "disagree": 0}, "mean_difference": 1.26, "mean_absolute_difference_as_percent_of_the_mean_size": 24.9, "mean_absolute_difference_in_changes_between_members_as_percent_of_their_mean_size": 140.6}, "rev-vdW-DF2 against r²SCAN+rVV10": {"on_each_member's_sign": {"agree": 2, "disagree": 0}, "on_each_pair's_order": {"agree": 1, "disagree": 0}, "mean_difference": 0.775, "mean_absolute_difference_as_percent_of_the_mean_size": 15.2, "mean_absolute_difference_in_changes_between_members_as_percent_of_their_mean_size": 15.6}}}, {"quantity": "the change of the work function, in eV", "methods_and_checks": ["r²SCAN+rVV10, on the lowest structures that a search on learned potentials and DFT's relaxations found. A mean or a change counts from the starting surface. RPBE and rev-vdW-DF2 are single points on the r²SCAN+rVV10 structures and lattice, and of those only rev-vdW-DF2 has dispersion. The cell keeps the untreated lattice, so a modified layer can be strained. Energies have no zero-point, thermal or spin–orbit terms, and none is a barrier. These values haven't been checked against measurements."], "members": [{"member": "F", "note": "Its own record lists a doubt.", "r²SCAN+rVV10": 2.24, "RPBE": 2.27, "rev-vdW-DF2": 2.08}, {"member": "Cl", "note": "Its own record lists a doubt.", "r²SCAN+rVV10": 2.69, "RPBE": 2.75, "rev-vdW-DF2": 2.45}], "agreement": {"margin": 0.03, "all methods": {"on_each_member's_sign": {"agree": 2, "disagree": 0}, "on_each_pair's_order": {"agree": 1, "disagree": 0}}, "RPBE against r²SCAN+rVV10": {"on_each_member's_sign": {"agree": 2, "disagree": 0}, "on_each_pair's_order": {"agree": 1, "disagree": 0}, "mean_difference": 0.045, "mean_absolute_difference_as_percent_of_the_mean_size": 1.8, "mean_absolute_difference_in_changes_between_members_as_percent_of_their_mean_size": 6.7}, "rev-vdW-DF2 against r²SCAN+rVV10": {"on_each_member's_sign": {"agree": 2, "disagree": 0}, "on_each_pair's_order": {"agree": 1, "disagree": 0}, "mean_difference": -0.2, "mean_absolute_difference_as_percent_of_the_mean_size": 8.1, "mean_absolute_difference_in_changes_between_members_as_percent_of_their_mean_size": 17.8}}}, {"quantity": "the energy to take off HfX(g), in eV", "methods_and_checks": ["r²SCAN+rVV10. Each value is one local removal from the lowest structure that a search found, with ligands from within 5 Å. What stays behind was only relaxed, so a value is an upper bound, and can jump by several eV between members with the atom that was within reach and how well its hole heals. All the methods share those structures, so their agreement doesn't make such a jump a trend in etching. None has been checked against a measurement. RPBE and rev-vdW-DF2 are single points on the r²SCAN+rVV10 structures and lattice, and of those only rev-vdW-DF2 has dispersion. The cell keeps the untreated lattice, so a modified layer can be strained. Energies have no zero-point, thermal or spin–orbit terms, and none is a barrier."], "members": [{"member": "F", "note": "Bonds cut: 4 Hf–N and 1 Hf–F. It had 1 of its 1 ligand already. Its own record lists a doubt.", "r²SCAN+rVV10": 7.4, "RPBE": 5.6, "rev-vdW-DF2": 6.97}, {"member": "Cl", "note": "Bonds cut: 3 Hf–N and 2 Hf–Cl. It had 1 of its 1 ligand already. Its own record lists a doubt.", "r²SCAN+rVV10": 7.39, "RPBE": 5.29, "rev-vdW-DF2": 7.0}], "agreement": {"margin": 0.03, "all methods": {"on_each_member's_sign": {"agree": 2, "disagree": 0}, "on_each_pair's_order": {"agree": 0, "disagree": 0, "too_close_to_tell": 1}}, "RPBE against r²SCAN+rVV10": {"on_each_member's_sign": {"agree": 2, "disagree": 0}, "on_each_pair's_order": {"agree": 0, "disagree": 0, "too_close_to_tell": 1}, "mean_difference": -1.95, "mean_absolute_difference_as_percent_of_the_mean_size": 26.4, "mean_absolute_difference_in_changes_between_members_as_percent_of_their_mean_size": null}, "rev-vdW-DF2 against r²SCAN+rVV10": {"on_each_member's_sign": {"agree": 2, "disagree": 0}, "on_each_pair's_order": {"agree": 0, "disagree": 0, "too_close_to_tell": 1}, "mean_difference": -0.41, "mean_absolute_difference_as_percent_of_the_mean_size": 5.5, "mean_absolute_difference_in_changes_between_members_as_percent_of_their_mean_size": null}}}, {"quantity": "the energy to take off HfX₄(g), in eV", "methods_and_checks": ["r²SCAN+rVV10. Each value is one local removal from the lowest structure that a search found, with ligands from within 5 Å. What stays behind was only relaxed, so a value is an upper bound, and can jump by several eV between members with the atom that was within reach and how well its hole heals. All the methods share those structures, so their agreement doesn't make such a jump a trend in etching. None has been checked against a measurement. RPBE and rev-vdW-DF2 are single points on the r²SCAN+rVV10 structures and lattice, and of those only rev-vdW-DF2 has dispersion. The cell keeps the untreated lattice, so a modified layer can be strained. Energies have no zero-point, thermal or spin–orbit terms, and none is a barrier."], "members": [{"member": "F", "note": "Bonds cut: 3 Hf–N and 5 Hf–F. It had 2 of its 4 ligands, and took 2 from other atoms. Its own record lists a doubt.", "r²SCAN+rVV10": 5.83, "RPBE": 3.29, "rev-vdW-DF2": 4.94}, {"member": "Cl", "note": "Bonds cut: 3 Hf–N and 5 Hf–Cl. It had 2 of its 4 ligands, and took 2 from other atoms. Its own record lists a doubt.", "r²SCAN+rVV10": 5.65, "RPBE": 2.55, "rev-vdW-DF2": 4.93}], "agreement": {"margin": 0.03, "all methods": {"on_each_member's_sign": {"agree": 2, "disagree": 0}, "on_each_pair's_order": {"agree": 0, "disagree": 0, "too_close_to_tell": 1}}, "RPBE against r²SCAN+rVV10": {"on_each_member's_sign": {"agree": 2, "disagree": 0}, "on_each_pair's_order": {"agree": 1, "disagree": 0}, "mean_difference": -2.82, "mean_absolute_difference_as_percent_of_the_mean_size": 49.1, "mean_absolute_difference_in_changes_between_members_as_percent_of_their_mean_size": 311.1}, "rev-vdW-DF2 against r²SCAN+rVV10": {"on_each_member's_sign": {"agree": 2, "disagree": 0}, "on_each_pair's_order": {"agree": 0, "disagree": 0, "too_close_to_tell": 1}, "mean_difference": -0.805, "mean_absolute_difference_as_percent_of_the_mean_size": 14.0, "mean_absolute_difference_in_changes_between_members_as_percent_of_their_mean_size": 94.4}}}]}